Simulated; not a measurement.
{"formula": "C14H4N2O8Pb2", "space_group": "C2/c", "property": "electric field gradients and quadrupole couplings", "method": {"name": "r²SCAN+rVV10", "program": "dft", "known_error": "In our tests on 74 crystals, 83 quadrupole couplings of various elements lay typically 10% from the measured ones, and within 25% four times in five, though small ones can be far off."}, "notes": ["The gradients are for atoms at rest. Vzz is the tensor's principal value of largest size. A coupling is the size of eQVzz/h, for the isotope's tabulated quadrupole moment Q (Stone, IAEA, INDC(NDS)-0833, 2021). A site's number counts its element's sites in the structure's order.", "Spin–orbit coupling is left out, which can move the gradients at and beside Pb. In our tests it moved some heavy elements' by next to nothing, and Bi's in Bi₂Se₃ by over half.", "We haven't compared a gradient at Pb with measurement, so the known error doesn't cover it.", "Our tests had no ²H, and no ¹⁴N in a molecule. Where water or a CH₃, NH₃ or NH₄ group turns, a measured coupling is an average, and can be far smaller.", "The remaining notes are on the crystal's structure and ground state.", "The gap in r²SCAN+rVV10 is typically 20 to 30% too narrow, by our tests."], "caution": "Some of these results are doubtful; see the notes after them.", "values": {"sites": {"Pb": {"Vzz_1e21_V_per_m2": -23.7, "asymmetry": 0.49}, "C1": {"Vzz_1e21_V_per_m2": 3.3, "asymmetry": 0.33}, "C2": {"Vzz_1e21_V_per_m2": 3.54, "asymmetry": 0.2}, "C3": {"Vzz_1e21_V_per_m2": 3.62, "asymmetry": 0.21}, "C4": {"Vzz_1e21_V_per_m2": 2.66, "asymmetry": 0.7}, "C5": {"Vzz_1e21_V_per_m2": 3.5, "asymmetry": 0.19}, "C6": {"Vzz_1e21_V_per_m2": 2.47, "asymmetry": 0.76}, "C7": {"Vzz_1e21_V_per_m2": 3.56, "asymmetry": 0.27}, "O1": {"Vzz_1e21_V_per_m2": -13.8, "asymmetry": 0.38, "isotope": "17O", "quadrupole_coupling_size_MHz": 8.52, "highest_NQR_line_MHz": 2.49}, "O2": {"Vzz_1e21_V_per_m2": -11.1, "asymmetry": 0.67, "isotope": "17O", "quadrupole_coupling_size_MHz": 6.87, "highest_NQR_line_MHz": 1.92}, "O3": {"Vzz_1e21_V_per_m2": -12.9, "asymmetry": 0.41, "isotope": "17O", "quadrupole_coupling_size_MHz": 7.98, "highest_NQR_line_MHz": 2.32}, "O4": {"Vzz_1e21_V_per_m2": -9.72, "asymmetry": 0.96, "isotope": "17O", "quadrupole_coupling_size_MHz": 6.02, "highest_NQR_line_MHz": 1.6}, "N": {"Vzz_1e21_V_per_m2": -7.57, "asymmetry": 0.28, "Vzz_axis": "at 59° to its shortest bond (to C)", "isotope": "14N", "quadrupole_coupling_size_MHz": 3.74, "highest_NQR_line_MHz": 3.06}, "H1": {"Vzz_1e21_V_per_m2": 2.78, "asymmetry": 0.05, "isotope": "2H", "quadrupole_coupling_size_MHz": 0.192, "highest_NQR_line_MHz": 0.147}, "H2": {"Vzz_1e21_V_per_m2": 2.76, "asymmetry": 0.06, "isotope": "2H", "quadrupole_coupling_size_MHz": 0.191, "highest_NQR_line_MHz": 0.146}}}, "structure": {"cell": {"a": 19.3, "b": 5.425, "c": 13.92, "beta": 105.36}, "sites": [["Pb", "8f", 0.2076, 0.1028, 0.3662], ["C", "8f", 0.0276, 0.4542, 0.0439], ["C", "8f", 0.042, 0.4236, 0.6355], ["C", "8f", 0.0691, 0.2463, 0.0378], ["C", "8f", 0.0939, 0.4832, 0.2163], ["C", "8f", 0.1173, 0.3801, 0.814], ["C", "8f", 0.1196, 0.1652, 0.1225], ["C", "8f", 0.1683, 0.0487, 0.6191], ["O", "8f", 0.0933, 0.1658, 0.8161], ["O", "8f", 0.1621, 0.485, 0.8849], ["O", "8f", 0.1658, 0.1453, 0.537], ["O", "8f", 0.2108, 0.1163, 0.7013], ["N", "8f", 0.1303, 0.2785, 0.2101], ["H", "8f", 0.0148, 0.2564, 0.6469], ["H", "8f", 0.0654, 0.1488, 0.9688]], "relaxed_in": "r²SCAN+rVV10", "starting_structure": "a measured one from the Crystallography Open Database"}, "ground_state": {"method": "r²SCAN+rVV10", "program": "dft", "energy_above_hull_meV_per_atom": 177, "magnetic_order": "none"}, "notes_on_the_results": {"notes": ["By Löwdin's projections, N's p orbital along the axis of Vzz holds 1.52 electrons, and the two across it 1.18 each on average. These counts move charge from anions to cations, so they compare only between sites with like neighbours, and to about 0.03 electron. In our tests such counts followed large changes of a gradient, but not always those of about 10%.", "Where the asymmetry is near 1, Vzz's sign and axis say little."]}, "run_times": {"this_property": ["r²SCAN+rVV10 single point with electric field gradients (60 atoms, 60 k-points): 32 s on 16 vCPUs (AMD EPYC).", "r²SCAN+rVV10 single point (60 atoms, 60 k-points): 98 s on 16 vCPUs (AMD EPYC).", "Together these used 35 vCPU-minutes."]}}